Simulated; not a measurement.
{"formula": "Ba2Pt3O8", "space_group": "C2/m", "property": "surface energy and band edges", "of": {"face": "(1 0 0)", "termination": "Ba, with 3 O at 1.46 Å beneath it as cut"}, "method": {"name": "r²SCAN on a slab, with HSE06 for the band edges that are marked so", "program": "dft", "known_error": "In our tests on ten faces, ionisation energies were on average 0.4 eV off in HSE06 and 0.8 in r²SCAN, and up to 1.1 and 1.7 too low (MgO), and seven faces' affinities 0.3 and 0.4 eV off on average, and up to 0.9 and 1.2; the surface energy is untested."}, "notes": ["The cut breaks 17.4 Ba–O (2.73 to 2.82 Å) bonds per nm², for the two new faces together.", "The slab is bare and stoichiometric. A learned potential (PET-OMat) chose its cut and starting positions, from which r²SCAN relaxed it, with its middle held. A reconstruction may have been missed.", "The values leave out spin–orbit coupling.", "The remaining notes are on the crystal's structure and ground state.", "In our tests on compounds of Rh, Ir, Pd, Pt or Au with oxygen or a halogen, the gap in r²SCAN was typically 30 to 50% narrower than HSE06's, which may itself be too wide."], "caution": "Some of these results are doubtful; see the notes after them.", "values": {"surface_energy_J_per_m2": 0.64, "ionisation_energy_eV": 1.76, "electron_affinity_eV": 0.61, "ionisation_energy_hse06_eV": 2.55, "electron_affinity_hse06_eV": 0.07, "tensile_surface_stress_averaged_over_directions_N_per_m": 0.2, "outer_atoms_move_out_from_slab_middle_A": {"Ba": -0.28}}, "structure": {"cell": {"a": 12.284, "b": 6.353, "c": 5.442, "beta": 109.95}, "sites": [["Ba", "4i", 0.2812, 0, 0.8282], ["Pt", "2a", 0, 0, 0], ["Pt", "4h", 0, 0.2519, 0.5], ["O", "4i", 0.0845, 0, 0.3973], ["O", "4i", 0.4086, 0, 0.5499], ["O", "8j", 0.0927, 0.2213, 0.8863]], "relaxed_in": "r²SCAN", "starting_structure": "a calculated one from the Alexandria database", "slab": {"atoms": 39, "thickness_A": 17.3, "surface_cell": {"a": 5.44, "b": 6.35, "gamma": 90.0}}}, "ground_state": {"method": "r²SCAN", "program": "dft", "energy_above_hull_meV_per_atom": 36, "magnetic_order": "none"}, "notes_on_the_results": {"notes": ["The ionisation energy lies outside the usual range, so it may be wrong.", "The remaining notes are on the crystal's structure and ground state.", "Learned potentials relaxed some other structures of this formula and put them higher, and DFT didn't calculate them, so one may still be lower."]}, "run_times": {"this_property": ["The learned potential PET-OMat, first guess at the structure, which DFT may not use (13 atoms): 11 s on 4 vCPUs (AMD EPYC).", "The learned potential PET-OMat, screening and relaxations of candidate slabs, 3 runs (at most 128 atoms): from 75 s (1 face) to 9.8 min (15 faces) on 16 vCPUs (AMD EPYC), summing to 13 min.", "r²SCAN relaxation in a fixed cell, 8 runs (cell with vacuum): from 12 s (39 atoms, 9 k-points, 4 steps) to 2.0 min (39 atoms, 30 k-points, 5 steps) on 16 vCPUs, summing to 7.0 min.", "r²SCAN single point, 4 runs: from 18 s (13 atoms, 80 k-points) to 43 s (26 atoms, 16 k-points, cell with vacuum) on 4 vCPUs (Intel Xeon), summing to 2.0 min.", "r²SCAN single point, 9 runs: from 8 s (26 atoms, 12 k-points, cell with vacuum) to 3.4 min (65 atoms, 56 k-points, cell with vacuum) on 16 vCPUs, summing to 9.0 min.", "r²SCAN single point with band energies, 3 runs (cell with vacuum): from 47 s (39 atoms, 16 k-points, bands at 22 k-points) to 4.5 min (65 atoms, 56 k-points, bands at 20 k-points) on 16 vCPUs, summing to 6.4 min.", "r²SCAN single point with band energies, 2 runs (13 atoms, bands at 1 k-point): 11 s (48 k-points) and 12 s (75 k-points) on 4 vCPUs (Intel Xeon).", "HSE06 single point with band energies (13 atoms, 75 k-points, bands at 3 k-points): 15 s on 16 vCPUs (AMD EPYC).", "HSE06 single point, 3 runs (cell with vacuum): from 17 s (26 atoms, 6 k-points) to 3.8 min (39 atoms, 9 k-points) on 16 vCPUs, summing to 4.9 min.", "Together these used 11 vCPU-hours.", "These runs were for 3 cuts of its faces together."]}}